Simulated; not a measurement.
{"formula": "Tl2CuBr4", "space_group": "P4/mmm", "property": "band gap", "method": {"name": "HSE06, without phonons or spin–orbit coupling, but for the values that name the coupling", "program": "dft", "known_error": "In our tests on 44 magnetic insulators of 3d metals, HSE06 missed the measured gap, mostly an edge of absorption, by 0.7 eV on average, and was usually too wide."}, "notes": ["Whether the gap is direct is judged in the zone of the magnetic cell, which is twice as large as the crystal's primitive cell and folds its bands.", "That is with the moments along c, and is only an estimate, since a magnet's band edges may be other states in the two methods.", "The remaining notes are on the crystal's structure and ground state.", "r²SCAN binds monovalent Cu in halides too weakly against divalent Cu and the metal, by 0.3 to 0.5 eV for each Cu atom in our tests against measurement. So it makes the real CuCl, CuBr and CuI unstable, and halides with less Cu too stable.", "A non-collinear magnetic order, of which none was calculated, may be lower.", "r²SCAN+rVV10 can choose the wrong magnetic order, or give one to a crystal that really has none."], "values": {"band_gap_eV": 1.71, "gap_type": "indirect", "least_direct_gap_eV": 1.78, "band_gap_with_spin_orbit_eV": 1.68, "sizes_of_the_largest_moments_within_atomic_spheres_μB": {"Cu": 0.53}}, "structure": {"cell": {"a": 7.418, "c": 4.234}, "sites": [["Tl", "2e", 0, 0.5, 0.5], ["Cu", "1a", 0, 0, 0], ["Br", "4j", 0.2309, 0.2309, 0]], "relaxed_in": "r²SCAN+rVV10", "starting_structure": "a calculated one, made by putting other elements into a structure from the Materials Project or the Crystallography Open Database and relaxing it with the learned potential PET-OMat"}, "ground_state": {"method": "r²SCAN+rVV10", "program": "dft", "energy_above_hull_meV_per_atom": 39, "band_gap_eV": 0.79, "band_gap_with_spin_orbit_eV": 0.76, "magnetic_order": "antiferromagnetic"}, "notes_on_the_results": {"notes": ["The gap with spin–orbit coupling is HSE06's, less the 0.03 eV that the coupling takes from the gap in r²SCAN+rVV10 on this structure."]}, "run_times": {"this_property": ["HSE06 single point with band energies (14 atoms, 3×3×3 k-mesh, bands at 5 k-points, spin-polarised): 73 s on 16 vCPUs (Intel Xeon)."]}}